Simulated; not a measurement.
{"formula": "MnFe6Ge", "space_group": "P-6m2", "property": "plasma frequency and Fermi velocity", "method": {"name": "r²SCAN", "program": "The DFT code and BoltzTraP2 26.3.1", "known_error": "In our tests on 28 metals, its plasma frequencies missed the measured ones by 13% in the median and were mostly too high, most of all in the magnets Fe and FeSn, at 1.7 and 2.6 times the measured."}, "notes": ["BoltzTraP2 interpolated the bands from 189 irreducible k-points. The sums over the Fermi surface are at 300 K, without spin–orbit coupling. The plasma frequency is Drude's, unscreened. All electrons are taken to have one mean free path λ, which isn't calculated. Correlations that make electrons heavier are left out.", "These are the figures of the magnetic order that is given, and can change much with that order.", "The remaining notes are on the crystal's structure and ground state.", "r²SCAN puts the magnetic metals Cr, Fe and Co too low in energy beside many of their compounds, so one that has been made can seem unstable, most of all where that element is among its competing phases.", "r²SCAN can give a metal moments that are too large, or that the real one lacks, and can choose the wrong order."], "structure": {"cell": {"a": 5.163, "c": 4.209}, "sites": [["Mn", "1a", 0, 0, 0], ["Fe", "3j", 0.507, 0.493, 0], ["Fe", "3k", 0.8251, 0.1749, 0.5], ["Ge", "1d", "1/3", "2/3", 0.5]], "relaxed_in": "r²SCAN", "starting_structure": "a calculated one from the Alexandria database"}, "values": {"plasma_frequency_eV": 3.34, "rms_fermi_velocity_1e5_m_per_s": 3.21, "resistivity_times_mean_free_path_1e-16_ohm_m2": 15.9, "lowest_plasma_frequency_eV": 2.82, "highest_plasma_frequency_eV": 4.19, "resistivity_times_mean_free_path_along_best_axis_1e-16_ohm_m2": 11.2, "resistivity_times_mean_free_path_along_worst_axis_1e-16_ohm_m2": 20.1, "spin_polarisation_of_current_percent": 52}, "ground_state": {"method": "r²SCAN", "program": "dft", "energy_above_hull_meV_per_atom": 127, "magnetic_order": "ferrimagnetic"}, "notes_on_the_results": {"notes": ["The plasma frequency is 2.82 eV in the ab plane and 4.19 along c, with a root mean square of 3.34.", "The resistivity times λ is 20.1 × 10⁻¹⁶ Ω m² in the ab plane and 11.2 along c, with a harmonic mean of 15.9.", "The mean plasma frequency is 2.91 eV for the majority spin and 1.64 eV for the minority spin, which add in squares. In these sums the two spins have 0.25 and 0.26 states per eV and atom, with root-mean-square velocities of 4.00 and 2.21 × 10⁵ m/s. With one relaxation time, the current's spin polarisation is 52%, in favour of the majority spin."]}, "run_times": {"this_property": ["r²SCAN single point with band energies, 3 runs (8 atoms, 1,200 k-points, spin-polarised): from 21 s (bands at 72 k-points) to 27 s (bands at 320 k-points) on 16 vCPUs (AMD EPYC), summing to 73 s.", "BoltzTraP2, band interpolation and Boltzmann transport, 2 runs (8 atoms, 11 bands): 8 s (72 irreducible k-points) and 10 s (189 irreducible k-points) on 4 vCPUs (AMD EPYC).", "Together these used 21 vCPU-minutes."]}}